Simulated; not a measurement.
{"formula": "Ba2Rh3PtSn4", "space_group": "P-4m2", "property": "electric field gradients and quadrupole couplings", "method": {"name": "r²SCAN", "program": "dft", "known_error": "These runs use's own PAW data, which differ from the ground state's."}, "notes": ["The gradients are for atoms at rest. Vzz is the tensor's principal value of largest size. A coupling is the size of eQVzz/h, for the isotope's tabulated quadrupole moment Q (Stone, IAEA, INDC(NDS)-0833, 2021). A site's number counts its element's sites in the structure's order.", "Spin–orbit coupling is left out, which can move the gradients at and beside Pt and Sn. In our tests it moved some heavy elements' by next to nothing, and Bi's in Bi₂Se₃ by over half.", "We haven't compared a gradient at Pt with measurement, so the known error doesn't cover it."], "caution": "Some of these results are doubtful; see the notes after them.", "values": {"sites": {"Ba": {"Vzz_1e21_V_per_m2": -1.46, "asymmetry": 0.42, "isotope": "137Ba", "quadrupole_coupling_size_MHz": 8.34, "highest_NQR_line_MHz": 4.29}, "Rh1": {"Vzz_1e21_V_per_m2": 4.75, "asymmetry": 0.0}, "Rh2": {"Vzz_1e21_V_per_m2": -3.46, "asymmetry": 0.07}, "Pt": {"Vzz_1e21_V_per_m2": 16.3, "asymmetry": 0.0, "Vzz_axis": "along c"}, "Sn1": {"Vzz_1e21_V_per_m2": -8.44, "asymmetry": 0.0}, "Sn2": {"Vzz_1e21_V_per_m2": -8.39, "asymmetry": 0.0}, "Sn3": {"Vzz_1e21_V_per_m2": -6.45, "asymmetry": 0.36}}}, "structure": {"cell": {"a": 4.712, "c": 10.648}, "sites": [["Ba", "2g", 0, 0.5, 0.2438], ["Rh", "1a", 0, 0, 0], ["Rh", "2g", 0, 0.5, 0.6248], ["Pt", "1b", 0.5, 0.5, 0], ["Sn", "1c", 0.5, 0.5, 0.5], ["Sn", "1d", 0, 0, 0.5], ["Sn", "2g", 0, 0.5, 0.879]], "relaxed_in": "r²SCAN", "starting_structure": "a calculated one from the Alexandria database"}, "ground_state": {"method": "r²SCAN", "program": "dft", "energy_above_hull_meV_per_atom": 48, "magnetic_order": "none"}, "notes_on_the_results": {"notes": ["By Löwdin's projections in the DFT code, Pt's d orbitals hold 9.10 electrons, and dxy + dx²−y² − (dxz + dyz)/2 − dz² is −0.09, with z along the axis of Vzz. These counts move charge from anions to cations, so they compare only between sites with like neighbours, and to about 0.03 electron. A positive imbalance makes Vzz more positive, but uneven p orbitals, which aren't counted, often outweigh it.", "The gradient at Pt is what is left of large parts that cancel.", "At Ba, Rh1, Rh2, Sn1, Sn2 and Sn3, a coarser mesh of k-points may change the gradient by up to a quarter, or by 0.04 × 10²¹ V/m² where it is small."]}, "run_times": {"this_property": ["r²SCAN single point with electric field gradients (10 atoms, 1,620 k-points): 1.8 min on 4 vCPUs (Intel Xeon).", "r²SCAN single point with electric field gradients on a coarser k-mesh as a check (10 atoms, 768 k-points): 1.7 min on 4 vCPUs (Intel Xeon).", "r²SCAN single point (10 atoms, 384 k-points): 49 s on 4 vCPUs (AMD EPYC).", "Together these used 17 vCPU-minutes."]}}